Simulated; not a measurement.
{"formula": "Ba2YTaO6", "space_group": "I4/m", "property": "refractive index and optical absorption", "method": {"name": "r²SCAN by independent particles, moved to HSE06's gap, without excitons, local fields, phonons or spin–orbit coupling", "program": "dft", "known_error": "In our tests on 54 crystals with direct gaps over 1.2 eV, it missed the refractive index measured below the gap by 3% on average, while Abbe numbers were about a quarter too high, and absorption near the edge was often only half the measured."}, "notes": ["The onsets share the error of HSE06's gap. In our tests on 35 oxides of early transition metals to which it gave over 4 eV, HSE06's gap was always wider than the measured one, mostly an edge of absorption, by 1.0 eV on average.", "The remaining notes are on the crystal's structure and ground state.", "In a wide-gap oxide of Ti, V, Nb, Ta, Mo or W, the gap in r²SCAN is typically 0 to 15% below the measured edge of absorption, by our tests."], "caution": "Some of these results are doubtful; see the notes after them.", "structure": {"cell": {"a": 5.965, "c": 8.48}, "sites": [["Ba", "4d", 0, 0.5, 0.25], ["Y", "2a", 0, 0, 0], ["Ta", "2b", 0, 0, 0.5], ["O", "4e", 0, 0, 0.2645], ["O", "8h", 0.2394, 0.29, 0]], "relaxed_in": "r²SCAN", "starting_structure": "a calculated one from the Materials Project"}, "values": {"refractive_index_at_long_wavelengths": 2.01, "electronic_permittivity": 4.04, "refractive_index_at_589_nm": 2.05, "birefringence_at_long_wavelengths": 0.007, "birefringence_at_589_nm": 0.008, "abbe_number": 37, "onset_of_direct_absorption_at_1_per_μm_eV": 5.29, "onset_above_band_gap_eV": 0.21, "onset_of_direct_absorption_at_10_per_μm_eV": 5.57, "direct_absorption_at_589_nm_per_μm": 0, "efficiency_of_an_ideal_solar_cell_0.5_μm_thick_by_direct_absorption_percent": 0.0}, "ground_state": {"method": "r²SCAN", "program": "dft", "energy_above_hull_meV_per_atom": 0, "magnetic_order": "none"}, "notes_on_the_results": {"notes": ["Every transition is moved up by 0.99 eV, which makes the least direct gap 5.09 eV, as in HSE06. That is also its band gap.", "The transition across r²SCAN's least direct gap, at Γ, is forbidden or nearly so: its Kane energy 2|p|²/m is under 0.01 eV. The first transition at that point whose mean Kane energy is 1 eV or more lies 0.22 eV higher.", "The polarisations' onsets lie close together: their spread, from where one reaches 1 per μm to where all do, is 0.02 eV.", "Up to 12 eV, the mean ε₂, smoothed, has peaks of 5.7 at 6.9 eV, 5.6 at 8.2 eV and 5.2 at 11.6 eV.", "Spin–orbit coupling, which is left out, narrows the least direct gap by 0.06 eV, and may move the onsets by as much."]}, "run_times": {"this_property": ["HSE06 single point with band energies (10 atoms, 4×4×4 k-mesh, bands at 2 k-points): 11 s on 16 vCPUs (AMD EPYC).", "r²SCAN single point with independent-particle optics, 2 runs (10 atoms, 5×5×5 k-mesh): 13 s (1 k-point for the optics, 39 empty bands) and 3.2 min (53 empty bands) on 4 vCPUs.", "Together these used 17 vCPU-minutes."]}}